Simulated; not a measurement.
{"title": "A matched pair for the selective deposition of HfO₂: Hf(NMe₂)₄, with SiMe₃(NEt₂) as the inhibitor, on Ru(0001) and on HfO₂", "precursor": "Hf(NMe₂)₄ [tetrakis(dimethylamido)hafnium]", "inhibitor": "SiMe₃(NEt₂) [(diethylamino)trimethylsilane]", "co-reactant": "H₂O [water]", "series": ["Selective deposition: Hf(NMe₂)₄ [tetrakis(dimethylamido)hafnium], after each inhibitor, on two surfaces. The first is bare Ru(0001), and the second is amorphous HfO₂ with 6.7 OH per nm²"], "method": "Plane-wave PAW DFT, on periodic slabs. Learned potentials quenched any glass and proposed the poses and paths, and r²SCAN+rVV10 refined the lowest, so it gives the structures, bond lengths and charges. The other functionals' energies are single points on those structures, with hybrids only where the slab has a gap. A lower pose or path may exist, and only a few sorts of first reaction were searched. On a layer those were up to three sorts at what is left of the surface, and one attack on the inhibitor.", "known_errors": "Such calculations failed our test of whether they predict a measured selectivity. A kinetic rule, which we fixed beforehand, turned their energies into a call of growth on one surface, on the other, or with no selectivity. It was right for 22 of 50 published cases (44%), where always saying “no selectivity” is right for 25. Of the 25 selective cases it got 6 and had 3 backwards, and it called 9 of the other 25 selective. Where all the functionals agreed it was right for 19 of 38. On 24 further cases it got 11, as does that same guess. This tests the slabs, the energies and that rule together, and says nothing of any one energy's accuracy. The simpler comparisons of rates that are given here weren't tested themselves, and neither they nor the methods' agreement should be read as a forecast of whether or where a film grows. Each surface is one small, ideal patch, which is taken to stay as it is. A rate is that of the most reactive site that was found, however scarce, so a face with few such sites can seem as reactive as one with many. Steps, grain boundaries, dirt, later reactions, the precursor's decomposition in the gas and the growth of nuclei are left out, so a ratio of first steps' rates isn't a film's selectivity. This method's transition states missed our check against measurements: r²SCAN+rVV10 put 18 of 19, mostly of small molecules on silicon and metals, lower against the gas than experiments do, and was off by 0.38 eV on average (76% of their mean size, or 3.7 decades in a rate at 250 °C), and rev-vdW-DF2 by 0.30 eV (59%). A second check judged r²SCAN+rVV10's mean errors by pass marks that we fixed beforehand. Its measurements are mostly of small molecules, and its desorptions mostly of weakly bound ones, near 200 K. The 55 free-energy barriers to desorption from metals were 22% off, mostly too high, which passes, but is no better than guessing one value for all (rev-vdW-DF2 was 30% off, mostly too low, and misses). Without Au and Ag r²SCAN+rVV10's error is 32%, which would miss. The 31 on bare oxides and graphite were 18% off, which passes (rev-vdW-DF2 was 29% off, and misses). The 20 prefactors of desorption were 1.5 decades off, mostly too high, which only just passes, but is no better than guessing one value for all. The 16 free-energy barriers to a first reaction on metals were 26% off, mostly too low, which misses (rev-vdW-DF2 was 26% off, mostly too low, and misses). The 14 free-energy barriers to a layer's decomposition on metals were 51% off, mostly too high, which misses, and is no better than guessing one value for all (rev-vdW-DF2 was 50% off, and misses). The worst was four times too high, in a perfect layer that left its fragments no free site, and 3 more layers gave no value. The 10 chances that a precursor reacts at a collision were 4.2 decades off, too high in 8, which misses, and is no better than guessing one value for all (rev-vdW-DF2 was 4.0 decades off, too high in 8, and misses). About half of those references are our estimates from the dose that saturates a face, whereas the calculation is for its best site. The 12 chances that H₂ or CH₄ reacts at a collision with a metal were 1.6 decades off, too high in 12, which passes (rev-vdW-DF2 was 1.0 decades off, too high in 10, and passes). The 43 full layers' densities were 27% off, which misses. On metals the outcome was right for 42 of 43 molecules that react on heating, and 18 of 27 that leave whole, which misses. Another 5 of its slowest cases hadn't ended. No rate was checked for a precursor of Mo, Ru or Hf, on a native oxide, or for any precursor on a layer.", "definitions": "Energies are electronic ones, in eV, with no zero-point term. A binding energy, a top and a reaction energy count from the surface and the molecule apart, and are negative where they lie lower. A reaction's top is its highest saddle, or what stands in for one, and its products may lie higher still. Its barrier is that top above the whole molecule's bound state, as it's given. No barrier was searched between that state and the gas or a path's start, so the desorption barrier is taken as the binding's size. A reaction's values are those of the site where its path was followed, and its product may lie lower at another. A table of the fastest reaction's rates takes each method's own fastest at each temperature. But on a layer each reaction's way in from the gas was followed too, and gives the top where it's the harder step. A layer's loss counts from the intact layer, with any co-reactant apart. It's that of one of the better-held molecules, so a weaker one may go sooner, and the last ones later. A method that has no value for it is given r²SCAN+rVV10's in the fates. Those and the uptakes are a freshly dosed layer's, before any co-reactant. A star marks what is bound to the surface, and ·H a molecule or ligand that has taken up a hydrogen.", "rates": {"about": "Rates are by transition-state theory, from each named method's energies on r²SCAN+rVV10's structures, with a value for each temperature. The spread is the range of the methods' logarithms. rev-vdW-DF2 and optB88-vdW are close kin, so their agreement shows little. Gases are ideal, with their translation, rigid rotation, symmetry number and spin. Calculated vibrations are r²SCAN+rVV10's harmonic ones, of the whole molecule and of the surface's light atoms that it engages. A small imaginary one counts as real, and any under 50 cm⁻¹ is raised to that. Estimated vibrations come from a rule of ours, which turns a gas's rigid motions into soft vibrations and is fitted to calculated ones, so their prefactors are only typical ones. On 919 calculated states, most of them outside that fit, it misses the free energy's thermal part by 12% on average (about 13-fold in a rate at 280 °C), and by far more with bulky ligands, so it's shifted to match a like calculated state where there is one. For a bulky precursor that is bonded or reacting on an insulator's layer, that shift instead comes from fits of ours to how tightly its structure is held, made on about 4,000 calculated states. With each face left out in turn, they miss those states' thermal part by 5% on average (about threefold in a rate at 250 °C). They're less sure in the most crowded states, and at a top that is no saddle. On a conductor's layer the same fits are used, and are less sure, since they were made on insulators. They're corrected there by half of their mean miss on the clean face, for that precursor or else for others. Every site is taken to cover 0.2 nm², to match the calculated one, to ignore its neighbours and to trap each molecule that strikes it while it's empty. Desorption follows from that by detailed balance. “At once” marks a constant over kT/h, about 10¹³ s⁻¹, where this theory fails and no spread is given. A reaction's rate is how fast an unreacted site is converted for good, if that were its only reaction. A product can fall back until its by-product leaves, or until a further step uses it up, which is assumed to take a second. Only the time that a site spends unreacted is counted, so a rate can exceed that step's. A layer's group that leaves as a molecule counts as lost only once it's in the gas. An H atom that splits off an arriving molecule on a metal is assumed not to return. The rate includes the wait for a molecule, so it can't exceed the collisions, and methods that all reach that limit may still differ on the barrier. Tunnelling, other conformers and a weakly bound molecule's free gliding are left out, so the spread isn't the whole error. These are single steps on an ideal face, and not rates of growth.", "celsius": [150, 250, 350], "pressures_Pa": {"precursor": 10, "inhibitor": 100, "co-reactant": 100}}, "surfaces": {"Ru(0001)": {"is": "bare Ru(0001)", "work_function_eV": {"r²SCAN+rVV10": 5.15}}, "HfO₂": {"is": "amorphous HfO₂ with 6.7 OH per nm²", "note": "This is one patch of 1.2 nm² of one glass, whose sites differ from each other and from other patches'.", "slab's_band_edges_from_the_vacuum_eV": {"r²SCAN+rVV10": {"highest_filled": -5.69, "lowest_empty": -1.4}, "HSE06-D3(BJ)": {"highest_filled": -6.39, "lowest_empty": -1.07}}}}, "precursor_on_the_clean_surfaces": {"Ru(0001)": {"cell": "1.01 nm², 64 atoms before the gas, 3×3 k-points and 510 eV", "doubts": ["Some of these results are doubtful; see the notes after them."], "whole_molecule": {"held_by": "3 bonds between its Hf and the face's Ru and 3 bonds between its N and the face's Ru", "shortest_distances_Å": {"its Hf to the face's Ru": 2.85, "its N to the face's Ru": 2.22}, "its_most_stretched_bond": "Hf–N, by 5%", "bader_charge_of_the_bound_molecule_e": 0.01, "binding_energy_eV": {"r²SCAN+rVV10": -4.0, "rev-vdW-DF2": -3.24, "optB88-vdW": -3.21, "spread": "0.79 eV (20%)"}, "vibrations": "calculated", "desorption": {"log10_rate_constant_per_second": {"r²SCAN+rVV10": [-23.9, -14.8, -8.6], "rev-vdW-DF2": [-14.8, -7.4, -2.5], "optB88-vdW": [-14.5, -7.2, -2.3], "spread": [9.4, 7.6, 6.3]}}}, "fastest_reaction_by_r²SCAN+rVV10_at_250_C": {"equation": "Hf(NMe₂)₄ → C₈H₂₃HfN₄* + H*, by C–H scission", "doubts": ["Some of these results are doubtful; see the notes after them."], "sort": "scission of one of its C–H bonds", "lengths_at_its_top_Å": {"C–H, parting": 1.52}, "bader_charge_of_the_gas's_atoms_at_its_end_e": -0.48, "reaction_energy_eV": {"r²SCAN+rVV10": -4.51, "rev-vdW-DF2": -3.7, "optB88-vdW": -3.55, "spread": "0.96 eV (21%)"}, "vibrations": "calculated", "notes_on_the_results": {"doubts": ["On its path the molecule comes near its periodic image, so the values include that contact."]}}, "other_reactions": [{"equation": "Hf(NMe₂)₄ → Hf(NMe₂)₃* + NMe₂*", "doubts": ["Some of these results are doubtful; see the notes after them."], "r²SCAN+rVV10": {"reaction_energy_eV": -3.94}, "notes_on_the_results": {"doubts": ["At 250 °C its product mostly falls back.", "On its path the molecule comes near its periodic image, so the values include that contact."]}}], "notes_on_the_results": {"doubts": ["The bound molecule comes within 2.8 Å of its periodic image, so its energy includes that contact."]}}, "HfO₂": {"doubts": ["Some of these results are doubtful; see the notes after them."], "whole_molecule": {"held_by": "1 bond between its Hf and the face's O, 1 bond between its N and the face's Hf and 1 hydrogen bond between its N and the face's H", "shortest_distances_Å": {"its Hf to the face's O": 2.13, "its N to the face's Hf": 2.33, "its N to the face's H": 1.88}, "its_most_stretched_bond": "Hf–N, by 11%", "bader_charge_of_the_bound_molecule_e": 0.07, "binding_energy_eV": {"r²SCAN+rVV10": -2.19, "rev-vdW-DF2": -1.83, "optB88-vdW": -2.14, "HSE06-D3(BJ)": -2.18, "ωB97M-V": -2.24, "spread": "0.41 eV (19%)"}, "vibrations": "calculated", "desorption": {"log10_rate_constant_per_second": {"r²SCAN+rVV10": [-2.5, 2.2, 5.5], "rev-vdW-DF2": [1.7, 5.7, 8.3], "optB88-vdW": [-1.9, 2.7, 5.9], "HSE06-D3(BJ)": [-2.4, 2.3, 5.5], "ωB97M-V": [-3.2, 1.7, 5.0], "spread": [4.9, 4.0, 3.3]}}}, "fastest_reaction_by_r²SCAN+rVV10_at_250_C": {"equation": "O–H* + Hf(NMe₂)₄ → O–Hf(NMe₂)₃* + HNMe₂", "doubts": ["Some of these results are doubtful; see the notes after them."], "sort": "exchange of its NMe₂ with the face's O–H", "lengths_at_its_top_Å": {"O–H, parting": 1.1, "H–N, forming": 1.5, "Hf–O, forming": 2.56}, "desorption_barrier_of_the_by_product_eV": {"r²SCAN+rVV10": 1.08, "rev-vdW-DF2": 0.94, "optB88-vdW": 1.08, "HSE06-D3(BJ)": 0.92, "ωB97M-V": 1.17, "spread": "0.25 eV (23%)"}, "vibrations": "calculated and estimated", "notes_on_the_results": {"doubts": ["Another proposed path, which might be lower, came to nothing in DFT."]}}, "other_reactions": [{"equation": "Hf(NMe₂)₄ → HfC₈H₂₄N₄(H)*, with what it took from the face in brackets", "no_result": "DFT followed it, but its top, its product or its rate was unsound, so its values are left out. As calculated it wasn't clearly faster than those that are given, though it might be."}, {"equation": "Hf(NMe₂)₄ → Hf(NMe₂)₃* + NMe₂*", "no_result": "DFT followed it, but its top, its product or its rate was unsound, so its values are left out. As calculated it wasn't clearly faster than those that are given, though it might be."}], "notes_on_the_results": {"doubts": ["The face has rearranged under the bound molecule, in that 1 of its Hf–O bonds parted. The binding includes that, and no barrier to it was searched for."]}}}, "inhibitor_on_the_clean_surfaces": {"Ru(0001)": {"cell": "1.01 nm², 64 atoms before the gas, 3×3 k-points and 510 eV", "whole_molecule": {"held_by": "no bond or hydrogen bond, going by distances", "shortest_distances_Å": {"its H to the face's Ru": 2.09}, "its_most_stretched_bond": "Si–N, by 5%", "bader_charge_of_the_bound_molecule_e": 0.03, "binding_energy_eV": {"r²SCAN+rVV10": -1.35, "rev-vdW-DF2": -0.97, "optB88-vdW": -1.05, "spread": "0.38 eV (28%)"}, "vibrations": "calculated", "desorption": {"log10_prefactor_per_second_at_250_C": 19.0, "log10_rate_constant_per_second": {"r²SCAN+rVV10": [3.0, 6.1, 8.1], "rev-vdW-DF2": [7.5, 9.7, 11.2], "optB88-vdW": [6.5, 8.9, 10.5], "spread": [4.5, 3.6, 3.1]}}}, "fastest_reaction_by_r²SCAN+rVV10_at_250_C": {"equation": "SiMe₃(NEt₂) → C₇H₁₈NSi* + H*, by C–H scission", "doubts": ["Some of these results are doubtful; see the notes after them."], "sort": "scission of one of its C–H bonds", "lengths_at_its_top_Å": {"C–H, parting": 1.43}, "bader_charge_of_the_gas's_atoms_at_its_end_e": -0.61, "reaction_energy_eV": {"r²SCAN+rVV10": -2.11, "rev-vdW-DF2": -1.62, "optB88-vdW": -1.49, "spread": "0.62 eV (29%)"}, "vibrations": "calculated", "log10_prefactor_per_second_at_250_C": 11.9, "notes_on_the_results": {"doubts": ["Its reaction energy is that of a lower form of the product, to which no way was calculated."]}}, "other_reactions": [{"equation": "SiMe₃(NEt₂) → SiMe₃* + NEt₂*", "doubts": ["Some of these results are doubtful; see the notes after them."], "r²SCAN+rVV10": {"reaction_energy_eV": -2.29}, "notes_on_the_results": {"doubts": ["No path was found.", "On its path the molecule comes near its periodic image, so the values include that contact."]}}]}, "HfO₂": {"whole_molecule": {"held_by": "1 hydrogen bond between its N and the face's H", "shortest_distances_Å": {"its N to the face's H": 1.87}, "bader_charge_of_the_bound_molecule_e": 0.04, "binding_energy_eV": {"r²SCAN+rVV10": -1.11, "rev-vdW-DF2": -0.92, "optB88-vdW": -1.2, "HSE06-D3(BJ)": -1.24, "ωB97M-V": -1.15, "spread": "0.32 eV (29%)"}, "vibrations": "calculated", "desorption": {"log10_prefactor_per_second_at_250_C": 19.1, "log10_rate_constant_per_second": {"r²SCAN+rVV10": [7.2, 9.5, 11.1], "rev-vdW-DF2": [9.5, 11.3, 12.6], "optB88-vdW": [6.2, 8.7, 10.3], "HSE06-D3(BJ)": [5.6, 8.2, 10.0], "ωB97M-V": [6.7, 9.1, 10.7], "spread": [3.9, 3.1, 2.6]}}}, "fastest_reaction_by_r²SCAN+rVV10_at_250_C": {"equation": "O–H* + SiMe₃(NEt₂) → O–SiMe₃* + HNEt₂", "doubts": ["Some of these results are doubtful; see the notes after them."], "sort": "exchange of its NEt₂ with the face's O–H", "lengths_at_its_top_Å": {"O–H, parting": 2.21, "H–N, forming": 1.03, "Si–O, forming": 2.19}, "reaction_energy_with_the_by_product_in_the_gas_eV": {"r²SCAN+rVV10": -0.78, "rev-vdW-DF2": -0.66, "optB88-vdW": -0.76, "HSE06-D3(BJ)": -0.84, "ωB97M-V": -0.77, "spread": "0.18 eV (23%)"}, "desorption_barrier_of_the_by_product_eV": {"r²SCAN+rVV10": 0.59, "rev-vdW-DF2": 0.47, "optB88-vdW": 0.73, "HSE06-D3(BJ)": 0.71, "ωB97M-V": 0.67, "spread": "0.26 eV (44%)"}, "vibrations": "calculated", "log10_prefactor_per_second_at_250_C": 11.0, "notes_on_the_results": {"doubts": ["One of its bonds parts where no saddle was located, so its saddle is that of another stage."]}}, "other_reactions": [{"equation": "SiMe₃(NEt₂) → SiMe₃* + NEt₂*, with one of the face's OH pulled off it and onto the Si, so that the unit has no bond to the face", "doubts": ["Some of these results are doubtful; see the notes after them."], "r²SCAN+rVV10": {"reaction_energy_eV": -0.62}, "notes_on_the_results": {"doubts": ["At 250 °C its product mostly falls back.", "Its product is a neutral SiC₃H₁₀O with no bond to the face, which could desorb. That wasn't calculated, so its rate isn't that of anything's staying, and leaves out any escape before that product falls back."]}}]}}, "inhibitor_layers": {"Ru(0001)": {"form": "a layer of SiC₇H₁₈N from SiMe₃(NEt₂), held by C–Ru and N–Ru bonds (SiMe₃(NEt₂) → SiC₇H₁₈N* + ½ H₂)", "molecules_in_the_cell": 3, "molecules_per_nm2": 1.9, "height_Å": 5.5, "bonds_to_the_face": {"C–Ru": {"for_each_molecule": 3.0, "mean_Å": 2.31}, "N–Ru": {"for_each_molecule": 0.3, "mean_Å": 2.38}}, "share_of_the_face_hidden_from_above": 0.9, "widest_opening_from_above_Å": 1.5, "widest_opening_with_one_missing_Å": 6.6, "loss_by_heat": {"equation": "C₇H₁₈NSi* → CH₂* + C₆H₁₆NSi*", "doubts": ["Only the scission of one of each molecule's Si–C bonds was searched. Its other bonds may part far sooner.", "Some of these results are doubtful; see the notes after them."], "reaction_energy_eV": {"r²SCAN+rVV10": -0.22, "rev-vdW-DF2": -0.13, "optB88-vdW": 0.03, "spread": "0.25 eV (114%)"}, "vibrations": "calculated and estimated", "log10_rate_of_crossing_its_top_per_molecule_per_second": {"r²SCAN+rVV10": [10.0, 10.6, 11.0], "rev-vdW-DF2": [10.1, 10.6, 11.0], "optB88-vdW": [9.0, 9.7, 10.2], "spread": [1.1, 0.9]}, "notes_on_the_results": {"doubts": ["By r²SCAN+rVV10 at 250 °C its product mostly falls back, so its rate of crossing is an upper limit on its decomposing by this path.", "In C₇H₁₈NSi* → CH₂* + C₆H₁₆NSi* nothing was followed to the gas. Its products lie where the path ended, which may be far above their lowest places. So the molecule may decompose nearly as fast as it crosses that top."]}}, "loss_by_H₂O": {"equation": "C₇H₁₈NSi* + H₂O → SiMe₃(NEt₂) + OH*", "doubts": ["Some of these results are doubtful; see the notes after them."], "reaction_energy_with_the_by_product_in_the_gas_eV": {"r²SCAN+rVV10": 0.61, "rev-vdW-DF2": 0.53, "optB88-vdW": 0.64, "spread": "0.11 eV (18%)"}, "vibrations": "calculated", "log10_rate_per_molecule_per_second": {"r²SCAN+rVV10": [-3.3, -2.3, -1.5], "rev-vdW-DF2": [-5.4, -3.9, -2.9], "optB88-vdW": [-4.6, -3.3, -2.4], "spread": [2.1, 1.6, 1.4]}, "notes_on_the_results": {"doubts": ["This is of H₂O's binding. The face has rearranged under the bound molecule, in that 2 of its Ru–C and 1 of its Ru–H bonds parted. The binding includes that, and no barrier to it was searched for.", "The layer is crowded, in that its weakest molecule gains 0.8 eV less than a lone one in r²SCAN+rVV10. Any one molecule's loss can relieve that, so a fast loss may only thin the layer."]}}}, "HfO₂": {"height_Å": 3.2, "bonds_to_the_face": {"Si–O": {"for_each_molecule": 1.0, "mean_Å": 1.66}}, "share_of_the_face_hidden_from_above": 0.75, "widest_opening_from_above_Å": 3.8, "widest_opening_with_one_missing_Å": 4.7, "face's_protons_left_in_the_cell": {"O–H": 5}, "loss_by_heat": {"equation": "C₃H₉OSi* + H* → C₃H₁₀OSi", "doubts": ["Some of these results are doubtful; see the notes after them."], "reaction_energy_with_the_by_product_in_the_gas_eV": {"r²SCAN+rVV10": 2.03, "rev-vdW-DF2": 1.83, "optB88-vdW": 2.05, "HSE06-D3(BJ)": 2.1, "ωB97M-V": 2.05, "spread": "0.27 eV (13%)"}, "vibrations": "calculated", "log10_rate_per_molecule_per_second": {"r²SCAN+rVV10": [-4.0, 0.5, 3.4], "rev-vdW-DF2": [-1.5, 2.4, 4.6], "optB88-vdW": [-4.2, 0.3, 3.3], "HSE06-D3(BJ)": [-4.7, -0.1], "ωB97M-V": [-4.1, 0.4, 3.3]}, "notes_on_the_results": {"doubts": ["The layer is crowded, in that its weakest molecule gains 0.3 eV less than a lone one in r²SCAN+rVV10. Any one molecule's loss can relieve that, so a fast loss may only thin the layer."]}}, "loss_by_H₂O": {"equation": "C₃H₉OSi* + H₂O → C₃H₁₀OSi + OH*", "doubts": ["Some of these results are doubtful; see the notes after them."], "reaction_energy_with_the_by_product_in_the_gas_eV": {"r²SCAN+rVV10": 0.42, "rev-vdW-DF2": 0.38, "optB88-vdW": 0.55, "HSE06-D3(BJ)": 0.56, "ωB97M-V": 0.52, "spread": "0.18 eV (43%)"}, "vibrations": "calculated", "log10_rate_per_molecule_per_second": {"r²SCAN+rVV10": [1.8, 1.8, 1.8], "rev-vdW-DF2": [0.4, 0.6, 0.8], "optB88-vdW": [1.1, 1.2, 1.3], "HSE06-D3(BJ)": [0.1, 0.4, 0.6], "ωB97M-V": [1.1, 1.2, 1.3], "spread": [1.7, 1.4, 1.2]}, "notes_on_the_results": {"doubts": ["The layer is crowded, in that its weakest molecule gains 0.3 eV less than a lone one in r²SCAN+rVV10. Any one molecule's loss can relieve that, so a fast loss may only thin the layer."]}}}}, "precursor_on_a_full_layer": {"HfO₂": {"note": "These take the layer as given, though r²SCAN+rVV10 doesn't show it to stay at 250 or 350 °C.", "not_searched": ["The clean face's reaction Hf(NMe₂)₄ → Hf(NMe₂)₃* + NMe₂* wasn't searched here."], "whole_molecule": {"held_by": "no bond or hydrogen bond, going by distances", "shortest_distances_Å": {"its H to the face's Hf": 3.23}, "height_of_its_Hf_above_the_undisturbed_layer's_highest_heavy_atom_Å": 1.0, "bader_charge_of_the_bound_molecule_e": 0.0, "binding_energy_eV": {"r²SCAN+rVV10": -0.88, "rev-vdW-DF2": -0.72, "optB88-vdW": -1.15, "HSE06-D3(BJ)": -1.01, "ωB97M-V": -1.02, "spread": "0.43 eV (49%)"}, "vibrations": "estimated", "desorption": {"log10_prefactor_per_second_at_250_C": 19.1, "log10_rate_constant_per_second": {"r²SCAN+rVV10": [9.9, 11.7, 12.9], "rev-vdW-DF2": [11.8, "at once", "at once"], "optB88-vdW": [6.7, 9.1, 10.7], "HSE06-D3(BJ)": [8.4, 10.5, 11.8], "ωB97M-V": [8.3, 10.4, 11.8], "spread": [5.1, null, null]}}}, "fastest_reaction_by_r²SCAN+rVV10_at_250_C": {"equation": "Hf(NMe₂)₄ → HfC₈H₂₄N₄(H)*, with what it took from the face in brackets", "doubts": ["Some of these results are doubtful; see the notes after them."], "sort": "a reaction in which the face's O–H bond parts", "lengths_at_its_top_Å": {"O–H, parting": 1.19, "N–H, forming": 1.34}, "vibrations": "calculated and estimated", "log10_prefactor_per_second_at_250_C": 11.0, "notes_on_the_results": {"doubts": ["By r²SCAN+rVV10 at 250 °C its product mostly falls back, so its rate rests on the assumed further step, and would be higher if that is quicker.", "Its product has a HfC₈H₂₅N₄ with no bond to the face or the layer. Whether that would stay wasn't calculated."]}}, "other_reactions": [{"equation": "O–H* + Hf(NMe₂)₄ → O–Hf(NMe₂)₃* + HNMe₂", "doubts": ["Some of these results are doubtful; see the notes after them."], "r²SCAN+rVV10": {"reaction_energy_with_the_by_product_in_the_gas_eV": -0.06}, "notes_on_the_results": {"doubts": ["The search drew one of the face's own O atoms 2.2 Å up in the products, and the energies include that. No barrier to that was calculated.", "Other bonds changed too, or an inhibitor was pushed up, and the energies include that."]}}, {"equation": "O–[C₃H₉Si]* + Hf(NMe₂)₄ → O–Hf(NMe₂)₃* + [C₃H₉Si]NMe₂, where the inhibitor's group is in square brackets", "doubts": ["Some of these results are doubtful; see the notes after them."], "r²SCAN+rVV10": {"reaction_energy_with_the_by_product_in_the_gas_eV": -0.12}, "notes_on_the_results": {"doubts": ["Its saddle wasn't followed down to the reactants and the products.", "Other bonds changed too, or an inhibitor was pushed up, and the energies include that."]}}]}}, "precursor_on_a_layer_with_one_molecule_missing": {"Ru(0001)": {"note": "These take the layer as given, though r²SCAN+rVV10 doesn't show it to stay at 150 or 250 or 350 °C.", "cell": "1.57 nm², with 154 atoms in the slab and its layer, 2×2 k-points and a cutoff of 510 eV", "doubts": ["Some of these results are doubtful; see the notes after them."], "not_searched": ["No further reaction was searched, since in the learned potential the precursor reacts freely with the face itself."], "whole_molecule": {"held_by": "bonding of its Hf to the face's Ru and bonding of its N to the face's Ru", "shortest_distances_Å": {"its Hf to the face's Ru": 2.86}, "height_of_its_Hf_above_the_undisturbed_layer's_highest_heavy_atom_Å": -2.2, "bader_charge_of_the_bound_molecule_e": 0.02, "binding_energy_eV": {"r²SCAN+rVV10": -3.38, "rev-vdW-DF2": -2.81, "optB88-vdW": -3.04, "spread": "0.57 eV (17%)"}, "vibrations": "estimated", "desorption": {"log10_prefactor_per_second_at_250_C": 24.6, "log10_rate_constant_per_second": {"r²SCAN+rVV10": [-15.1, -7.5, -2.3], "rev-vdW-DF2": [-8.3, -2.0, 2.3], "optB88-vdW": [-11.0, -4.2, 0.4], "spread": [6.8, 5.5, 4.6]}}}, "fastest_reaction_by_r²SCAN+rVV10_at_250_C": {"equation": "Hf(NMe₂)₄ → C₈H₂₃HfN₄* + H*, by C–H scission", "doubts": ["Some of these results are doubtful; see the notes after them."], "sort": "scission of one of its C–H bonds", "lengths_at_its_top_Å": {"C–H, parting": 1.52}, "reaction_energy_eV": {"r²SCAN+rVV10": -3.88, "rev-vdW-DF2": -3.29, "optB88-vdW": -3.4, "spread": "0.59 eV (15%)"}, "vibrations": "estimated", "log10_prefactor_per_second_at_250_C": 13.5, "notes_on_the_results": {"doubts": ["Its saddle wasn't followed down to the reactants and the products."]}}, "notes_on_the_results": {"doubts": ["The search moved inhibitors by up to 2.8 Å across the face, and the energies include that. No barrier to those moves was calculated, so the layer may block more than this shows."]}}, "HfO₂": {"note": "These take the layer as given, though r²SCAN+rVV10 doesn't show it to stay at 250 or 350 °C.", "not_searched": ["The clean face's reaction Hf(NMe₂)₄ → Hf(NMe₂)₃* + NMe₂* wasn't searched here."], "whole_molecule": {"held_by": "no bond or hydrogen bond, going by distances", "shortest_distances_Å": {"its H to the face's Hf": 2.71}, "height_of_its_Hf_above_the_undisturbed_layer's_highest_heavy_atom_Å": 0.2, "bader_charge_of_the_bound_molecule_e": 0.01, "binding_energy_eV": {"r²SCAN+rVV10": -1.04, "rev-vdW-DF2": -0.9, "optB88-vdW": -1.33, "HSE06-D3(BJ)": -1.25, "ωB97M-V": -1.15, "spread": "0.43 eV (41%)"}, "vibrations": "estimated", "desorption": {"log10_prefactor_per_second_at_250_C": 19.1, "log10_rate_constant_per_second": {"r²SCAN+rVV10": [8.0, 10.2, 11.6], "rev-vdW-DF2": [9.7, 11.5, 12.7], "optB88-vdW": [4.6, 7.4, 9.2], "HSE06-D3(BJ)": [5.5, 8.1, 9.9], "ωB97M-V": [6.7, 9.1, 10.7], "spread": [5.1, 4.1, 3.5]}}}, "other_reactions": [{"equation": "Hf(NMe₂)₄ → HfC₈H₂₄N₄(H)*, with what it took from the face in brackets", "doubts": ["Some of these results are doubtful; see the notes after them."], "r²SCAN+rVV10": {"reaction_energy_eV": -0.89}, "notes_on_the_results": {"doubts": ["At 250 °C its product mostly falls back.", "Its product has a HfC₈H₂₅N₄ with no bond to the face or the layer. Whether that would stay wasn't calculated."]}}, {"equation": "O–[C₃H₉Si]* + Hf(NMe₂)₄ → O–Hf(NMe₂)₃* + [C₃H₉Si]NMe₂, where the inhibitor's group is in square brackets", "doubts": ["Some of these results are doubtful; see the notes after them."], "r²SCAN+rVV10": {"reaction_energy_with_the_by_product_in_the_gas_eV": -0.49}, "notes_on_the_results": {"doubts": ["Its saddle wasn't followed down to the reactants and the products.", "Other bonds changed too, or an inhibitor was pushed up, and the energies include that."]}}]}}, "comparison": {"about": "These are calculated steps on ideal slabs, and no forecast of whether or where a film grows, even where the methods agree. A rule that we built on such steps called 22 of 50 published cases of selective deposition rightly (44%), where always saying “no selectivity” gets 25. What follows comes from the same states as the rates above. The precursor's uptake is how often an empty site gains it for at least a second. Where the bound molecule stays that long, every collision is assumed to count, less any that a calculated saddle before that state turns back. Otherwise it's the collisions times the chance of its likeliest reaction that leaves its central atom there. It has a range where a product can fall back or carry that atom off, or where the whole molecule, if it ignored its neighbours, would fill most sites but leaves within a second, as the further step that uses that state up takes a second or no time. Where r²SCAN+rVV10 has a by-product leave within that second, its calculated exit is the further step, and gives no range. By our own criterion the inhibitor stays where a lone molecule takes the layer's form within 100 s at 100 Pa, and then can't return to the gas within a second. A form that loses an H to a metal, or an acidic one to a bare metallic nitride's N or a metal's adsorbed O (whose hop to the metal is assumed), stays instead unless it's over 0.2 eV uphill in free energy, with that H adsorbed or gone as H₂ at 0.1 Pa, and always where we lack the H's energy. The layer is then taken to be complete, unless heat removes one of its molecules, or takes one over the top of a scission on a metal (other than a β hydrogen's), within a second, which may only thin it, and the precursor then has no rate. Nor has it where a form that wouldn't last crosses such a top, or loses one of two fragments other than H, sooner than it returns to the gas. Otherwise, where no form stays the surface is taken to be clean, though a few molecules may still break there, and where only another form does, whose layer wasn't calculated, the precursor has no rate. A layer is full by our own cut-off on what a further molecule gains, and a missing molecule's site is as it was before the inhibitor came. Further bonds, cross-links and reactions of a molecule's leftover ligands are left out, and only a few sorts of loss were searched. A form that has given off a by-product is assumed not to return, though on a hydroxylated oxide it might, by taking a neighbouring OH's proton.", "the_inhibitor's_fate": {"Ru(0001)": {"note": "These leave out a possible way of decomposing, which wasn't searched.", "r²SCAN+rVV10": ["thins or decomposes", "thins or decomposes", "thins or decomposes"], "rev-vdW-DF2": ["thins or decomposes", "thins or decomposes", "thins or decomposes"], "optB88-vdW": ["thins or decomposes", "thins or decomposes", "thins or decomposes"]}, "HfO₂": {"r²SCAN+rVV10": ["stays", "thins or decomposes", "thins or decomposes"], "rev-vdW-DF2": ["reacts too slowly to stay", "reacts too slowly to stay", "reacts too slowly to stay"], "optB88-vdW": ["stays", "thins or decomposes", "thins or decomposes"], "HSE06-D3(BJ)": ["stays", "stays", "thins or decomposes"], "ωB97M-V": ["stays", "thins or decomposes", "thins or decomposes"]}}, "log10_of_the_precursor's_uptake_on_Ru(0001)_over_that_on_HfO₂": {"without the inhibitor": {"r²SCAN+rVV10": [0.0, 0.0, 0.0], "rev-vdW-DF2": [0.0, 0.0, 0.2], "optB88-vdW": [0.0, 0.0, 0.0], "spread": [0.0, 0.0, 0.2]}}, "at_250_C": {"the inhibitor": "By r²SCAN+rVV10, on Ru(0001) the inhibitor thins or decomposes, and on HfO₂ it thins or decomposes. On Ru(0001) heat breaks up a better-held molecule of the layer in very roughly 10^-11 s (C₇H₁₈NSi* → CH₂* + C₆H₁₆NSi*, -0.2 eV), though its fragments may rejoin. What that leaves can differ from the calculated gap. On Ru(0001) H₂O removes a better-held molecule of the layer in about 10^2 s (C₇H₁₈NSi* + H₂O → SiMe₃(NEt₂) + OH*, +0.6 eV), which may only thin it, as it's crowded. What that leaves can differ from the calculated gap. On HfO₂ heat removes a better-held molecule of the layer in about 10^0 s (C₃H₉OSi* + H* → C₃H₁₀OSi, +2.0 eV), which may only thin it, as it's crowded. What that leaves can differ from the calculated gap. On HfO₂ H₂O removes a better-held molecule of the layer in about 10^-2 s (C₃H₉OSi* + H₂O → C₃H₁₀OSi + OH*, +0.4 eV), which may only thin it, as it's crowded. What that leaves can differ from the calculated gap. By rev-vdW-DF2, on HfO₂ it reacts too slowly to stay. By HSE06-D3(BJ), on HfO₂ it stays.", "without the inhibitor": "By r²SCAN+rVV10, on Ru(0001) the precursor binds by 4.0 eV and stays, and is assumed to be taken up at every collision, which is an upper limit, as any barrier on its way in is left out. On HfO₂ the precursor is taken up by reacting (O–H* + Hf(NMe₂)₄ → O–Hf(NMe₂)₃* + HNMe₂), at about 10^4 s⁻¹. Its calculated uptake is within tenfold on the two by all 3 methods. It's over 1 s⁻¹ on both by all 3 methods."}}}